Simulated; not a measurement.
{"formula": "CeIn2WO8", "space_group": "Cmmm", "property": "spin–orbit splittings at the band edges", "method": {"name": "r²SCAN with spin–orbit coupling", "program": "dft", "known_error": "In our tests on 11 semiconductors with no atom heavier than tellurium, r²SCAN's split-off energies were typically 5% under the measured ones (in Carrier and Wei, arXiv:cond-mat/0403409), while its gaps are usually too narrow, and its spin splittings have had only one test against measurement (Sakano et al., arXiv:1205.3005)."}, "notes": ["The bands, and so the gap, were made self-consistent with spin–orbit coupling, with no atom moved.", "The crystal has an inversion, which with time reversal keeps every level twofold, so no band's spins are split.", "Coordinates of k are in the reciprocal axes of the conventional cell.", "The remaining notes are on the crystal's structure and ground state.", "The gap in r²SCAN is typically 20 to 30% too narrow, by our tests."], "values": {"r²SCAN_gap_without_the_coupling_eV": 2.18, "r²SCAN_gap_with_the_coupling_eV": 2.09, "valence_top_at": "near k = (0, 0.22, 0)", "conduction_bottom_at": "zone-boundary point k = (0, 1, 0.5)", "valence_spin_splitting_meV": 0, "valence_spin_splitting_coefficient_α_eV_Å": 0, "conduction_spin_splitting_meV": 0, "conduction_spin_splitting_coefficient_α_eV_Å": 0}, "structure": {"cell": {"a": 6.81, "b": 6.918, "c": 6.678}, "sites": [["Ce", "2a", 0, 0, 0], ["In", "4l", 0, 0.5, 0.2591], ["W", "2d", 0, 0, 0.5], ["O", "4g", 0.3098, 0, 0], ["O", "4h", 0.2846, 0, 0.5], ["O", "8n", 0, 0.1866, 0.2884]], "relaxed_in": "r²SCAN", "starting_structure": "a calculated one from the Alexandria database"}, "ground_state": {"method": "r²SCAN", "program": "dft", "energy_above_hull_meV_per_atom": 41, "magnetic_order": "none"}, "notes_on_the_results": {"notes": ["Without the coupling, the conduction edge at the zone-boundary point k = (0, 1, 0.5) has three levels within 124 meV. With it, the second pair of levels there lies 67 meV higher than the first, and the third 311 meV higher. The closest fit to one threefold level has a split-off energy of 263 meV, with the reverse of the coupling's sign in p orbitals. That doesn't count as a value, since they may be unrelated f levels of Ce.", "Without the coupling, the valence edge isn't a threefold level that lies clear of the other bands, so it gets no split-off energy."]}, "run_times": {"this_property": ["r²SCAN+SOC single point with band energies (12 atoms, 72 k-points, with a search for the band edges over many further k-points): 11 s on 16 vCPUs (Intel Xeon)."]}}